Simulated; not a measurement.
{"formula": "Cs2DyLuS4", "space_group": "P-3m1", "property": "electric field gradients and quadrupole couplings", "method": {"name": "r²SCAN+rVV10", "program": "our DFT code", "known_error": "In our tests on 74 crystals, 83 quadrupole couplings of various elements lay typically 10% from the measured ones, and within 25% four times in five, though small ones can be far off."}, "notes": ["The gradients are for atoms at rest. Vzz is the tensor's principal value of largest size. A coupling is the size of eQVzz/h, for the isotope's tabulated quadrupole moment Q (Stone, IAEA, INDC(NDS)-0833, 2021). A site's number counts its element's sites in the structure's order.", "Spin–orbit coupling is left out, which can move the gradients at and beside Lu. In our tests it moved some heavy elements' by next to nothing, and Bi's in Bi₂Se₃ by over half.", "Any hyperfine field from the 4f moments of Dy is left out.", "The remaining notes are on the crystal's structure and ground state.", "Dy is calculated as trivalent, with its 4f electrons held in the core, so their moment and levels are left out. Its PAW file is pslibrary's, regenerated with an added f projector that was set by agreement with VASP.", "The gap in r²SCAN+rVV10 is usually too narrow, but the 4f levels that are left out, above all Pr's and Tb's, can really lie inside a wide gap, and make the real one narrower still."], "values": {"sites": {"Cs": {"Vzz_1e21_V_per_m2": -19.1, "asymmetry": 0.0, "isotope": "133Cs", "quadrupole_coupling_size_MHz": 1.58, "highest_NQR_line_MHz": 0.339}, "Dy": {"Vzz_1e21_V_per_m2": null}, "Lu": {"Vzz_1e21_V_per_m2": 5.84, "asymmetry": 0.0, "isotope": "175Lu", "quadrupole_coupling_size_MHz": 493, "highest_NQR_line_MHz": 106}, "S1": {"Vzz_1e21_V_per_m2": -0.77, "asymmetry": 0.0, "Vzz_axis": "along c", "isotope": "33S", "quadrupole_coupling_size_MHz": 1.29, "highest_NQR_line_MHz": 0.643}, "S2": {"Vzz_1e21_V_per_m2": 0.064, "asymmetry": 0.0, "Vzz_axis": "along c", "isotope": "33S", "quadrupole_coupling_size_MHz": 0.108, "highest_NQR_line_MHz": 0.054}}}, "structure": {"cell": {"a": 4.011, "c": 15.99}, "sites": [["Cs", "2d", "1/3", "2/3", 0.2517], ["Dy", "1a", 0, 0, 0], ["Lu", "1b", 0, 0, 0.5], ["S", "2d", "1/3", "2/3", 0.5891], ["S", "2d", "1/3", "2/3", 0.9072]], "relaxed_in": "r²SCAN+rVV10", "starting_structure": "a calculated one from the Open Quantum Materials Database"}, "ground_state": {"method": "r²SCAN+rVV10", "program": "our DFT code", "energy_above_hull_meV_per_atom": 2, "magnetic_order_without_4f_moments": "none"}, "notes_on_the_results": {"notes": ["In 10²¹ V/m², Vzz comes out as +3.83 (asymmetry 0.00) at Dy. That isn't given as a value, since the 4f electrons are frozen as a round shell, which leaves out their own gradient.", "By Löwdin's projections, S1's p orbital along the axis of Vzz holds 1.59 electrons, and the two across it 1.60 each on average; S2's p orbital along the axis of Vzz holds 1.58 electrons, and the two across it 1.60 each on average. These counts move charge from anions to cations, so they compare only between sites with like neighbours, and to about 0.03 electron. In our tests an imbalance of under 0.2 electron followed the gradient poorly."]}, "run_times": {"this_property": ["Our DFT code, r²SCAN+rVV10 single point with electric field gradients (8 atoms, 225 k-points): 21 s on 4 vCPUs (Intel Xeon).", "Our DFT code, r²SCAN+rVV10 single point (8 atoms, 225 k-points): 26 s on 4 vCPUs (Intel Xeon).", "Together these used 3.1 vCPU-minutes."]}}